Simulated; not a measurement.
{"material": "amorphous SiO₂/largely crystalline HfO₂ with an oxide layer of 75% Mg and 25% Pr", "family": "dipole layers between amorphous silica and largely crystalline hafnia", "design": {"dopant": "Mg", "codopant": "Pr", "share": 25}, "added_cations_1e14_per_cm2": {"Mg": 5.44, "Pr": 1.81}, "method": "Learned potentials made this structure. NEP89 quenched the two films, and PET-MAD relaxed them, and then, with every mass set to 25 u, melted the middle of the stack at 5000 K, held it at 3200 K for 4.5 ps, cooled it to 1400 K in 9 ps and then to 100 K, and relaxed it. r²SCAN in our DFT code at 500 eV (PAW, Γ point, dipole correction) then relaxed it for up to 12 steps, towards 0.12 eV/Å. Atoms tagged 0 stayed where the potentials put them, and those tagged 2 moved as one body. The undoped stacks' and crystalline oxides' values were calculated beforehand in our DFT code, with the same PAW files. A threshold shift is the vacuum step of a blank, which is the same stack with a layer of HfO₂, less this stack's. The learned potential is poor for open 4f shells, so it melted La in place of Pr, and only the DFT relaxation tells the two apart. There Pr is trivalent, with its 4f electrons held in the core, so their levels are left out of the gap.", "check_against_measurements": "This method missed its check: for six elements, differences between mean shifts were 0.32 V off, where 0.25 was allowed and predicting no change gives 0.44. That supports a large change's direction, and not its size. The other quantities are unchecked. No measured shift was compared for Pr.", "limits": "There is no silicon channel, gate metal or fixed charge, and the layer was put at the interface by hand. The potentials have no explicit long-range electrostatics. PET-MAD's energies favour large dipoles more than r²SCAN's do, so it probably exaggerates differences between layers. The slab's free faces can set its gap. The melt's height is fixed by an assumed volume for each oxide, which the added thickness mostly repeats.", "note": "This is one small glass. Its step scatters from glass to glass by 0.6 to 1.2 V, depending on the layer, so only the mean of many is a prediction. A state's shares are as our DFT code divides it among the atoms, and another division would give other shares.", "caution": "Some of these results are doubtful; see the notes after them.", "zero_of_the_shifts": "The blank only adds HfO₂ to HfO₂, which should shift nothing, yet its vacuum step lies 0.26 ± 0.05 V from that of the stack with no layer, for an unknown cause. So the zero of these shifts is unsure by about that much, and those from the blank were mostly more negative than the measured ones.", "threshold_shift_of_all_cells_V": {"mean": -0.412, "standard_error": 0.072, "cells": 128, "mean_from_the_stack_with_no_layer": -0.147}, "r2SCAN": {"vacuum_step_hafnia_less_silica_eV": -1.519, "slab_gap_eV": 4.333, "highest_filled_state_shares": {"O": 0.95, "Si": 0.02, "Hf": 0.01, "Mg": 0.02, "Pr": 0.0}, "lowest_empty_state_shares": {"O": 0.38, "Si": 0.0, "Hf": 0.6, "Mg": 0.0, "Pr": 0.01}, "threshold_shift_V": -0.141, "largest_force_left_eV_per_angstrom": 0.769, "dopants": {"Mg": {"effective_coordination_number": 3.93, "oxygen_bond_angstrom": 1.98, "share_of_its_oxygens_on_Si": 0.63, "share_of_its_oxygens_on_Hf": 0.58}, "Pr": {"effective_coordination_number": 5.99, "oxygen_bond_angstrom": 2.428, "share_of_its_oxygens_on_Si": 0.55, "share_of_its_oxygens_on_Hf": 0.64}}, "Si_O_Si_bridges": 40, "oxygens_on_one_Si": 17, "O_O_bonds": 0}, "structure_from_the_learned_potentials": {"cell_angstrom": [10.5, 10.5, 28.0], "elements": "O O O O O O Si O O O O Si O Si O O O O O O Si Si O O O Si O O Si Si O O Si O O O Si Si O O O Si O Si O Si O O O O O Si Si Si O O Si Si O Si O Si O Si O O O Si O O O Si O Hf Hf O O Hf O Hf Hf O O Hf O O Hf O O O O O Hf Hf Hf O O O O O O Hf O Hf O O O Hf O Hf O Hf Hf Hf O O Hf O O O O O O Hf O O O O O O O O Hf O O O Hf Hf O O Hf Hf O O Mg Mg O O O O O O O O O Mg Pr Pr Mg Mg Mg", "tags": "01110010100100101010101110010100001011001011010001100111001001001101110112221122112222222111111122212222122211122111112121111222112112212122211111111111111111111", "positions_angstrom": [[5.513, 0.102, 5.519], [9.585, 0.896, 9.968], [10.246, 4.953, 13.741], [6.521, 6.743, 9.902], [1.048, 9.253, 6.282], [4.401, 6.578, 8.407], [4.362, 3.645, 9.651], [0.268, 1.223, 5.478], [4.987, 2.567, 10.662], [9.171, 1.807, 7.464], [7.974, 6.078, 5.35], [2.775, 5.52, 11.309], [6.774, 4.021, 6.328], [9.333, 6.546, 8.091], [9.42, 10.468, 12.566], [2.059, 8.61, 8.596], [8.174, 8.238, 11.259], [5.366, 3.629, 8.41], [9.267, 6.491, 9.674], [2.837, 3.448, 8.969], [5.311, 7.571, 9.293], [8.251, 4.642, 6.128], [4.139, 4.99, 10.598], [5.706, 9.04, 15.312], [7.423, 3.803, 13.748], [6.03, 10.327, 8.533], [4.247, 4.987, 6.365], [6.177, 0.257, 10.058], [10.263, 1.562, 8.616], [2.612, 8.273, 10.1], [8.074, 7.434, 7.537], [4.642, 2.486, 6.111], [9.298, 1.867, 5.844], [9.106, 3.44, 5.406], [9.906, 2.486, 12.208], [2.879, 0.58, 6.018], [5.791, 1.296, 11.343], [0.082, 6.324, 14.537], [4.71, 0.629, 7.992], [7.489, 8.835, 5.423], [2.158, 9.4, 11.223], [4.408, 0.924, 6.402], [3.045, 6.08, 12.823], [2.732, 0.416, 11.677], [7.22, 0.104, 7.479], [6.001, 3.13, 13.967], [5.75, 8.758, 8.296], [9.016, 5.047, 7.518], [2.831, 7.26, 6.462], [2.137, 1.592, 10.725], [2.06, 6.804, 10.581], [1.318, 0.357, 6.398], [1.547, 7.996, 7.189], [1.713, 3.027, 10.076], [1.699, 6.272, 14.986], [1.756, 4.195, 11.284], [7.268, 7.373, 6.103], [4.265, 6.544, 6.785], [4.355, 0.304, 11.783], [5.257, 3.793, 6.797], [1.049, 0.831, 7.935], [7.075, 8.173, 15.071], [5.643, 7.14, 6.143], [7.098, 10.354, 5.868], [8.501, 9.024, 15.029], [4.222, 8.207, 10.325], [0.276, 7.023, 7.471], [9.075, 1.191, 11.54], [0.91, 7.556, 17.705], [0.336, 2.966, 9.265], [8.124, 0.929, 5.206], [7.984, 6.808, 10.667], [9.684, 6.691, 15.824], [0.399, 1.809, 22.364], [0.4, 7.064, 22.362], [5.652, 2.962, 22.785], [2.191, 10.071, 18.933], [5.514, 3.42, 17.261], [9.153, 8.214, 22.786], [9.15, 9.649, 21.258], [0.25, 0.52, 18.646], [9.169, 9.819, 19.226], [2.144, 8.211, 22.788], [7.399, 7.065, 22.367], [7.399, 0.56, 20.777], [3.898, 0.56, 20.775], [2.149, 4.398, 21.265], [5.65, 8.213, 22.794], [9.15, 5.771, 22.735], [5.517, 4.578, 19.068], [3.647, 2.513, 17.552], [0.103, 2.293, 15.337], [5.623, 8.64, 17.457], [2.201, 9.019, 16.952], [7.512, 0.54, 18.704], [7.467, 9.619, 17.371], [7.403, 3.286, 20.97], [3.899, 5.811, 20.78], [0.402, 5.802, 20.782], [8.984, 7.025, 18.546], [0.401, 3.277, 20.973], [3.899, 7.062, 22.366], [5.646, 0.522, 22.732], [2.148, 9.647, 21.257], [4.16, 10.119, 17.064], [0.399, 8.526, 20.964], [2.152, 5.769, 22.736], [5.651, 4.402, 21.261], [5.808, 7.084, 18.783], [3.976, 0.833, 18.635], [3.667, 7.659, 17.523], [5.649, 9.65, 21.262], [9.153, 4.4, 21.264], [7.418, 5.788, 18.607], [0.432, 4.39, 17.118], [9.136, 4.586, 19.146], [3.366, 5.156, 14.774], [5.568, 9.899, 19.156], [2.147, 2.959, 22.793], [7.908, 5.535, 11.672], [3.9, 3.285, 20.976], [2.453, 3.485, 14.743], [2.22, 5.129, 19.081], [3.993, 5.977, 18.605], [5.062, 4.519, 13.793], [9.148, 0.519, 22.73], [3.9, 8.533, 20.977], [0.399, 0.552, 20.778], [5.917, 1.804, 18.406], [1.208, 2.176, 18.474], [7.398, 5.812, 20.782], [7.474, 1.596, 11.577], [9.229, 8.268, 16.996], [9.15, 2.961, 22.79], [5.648, 5.771, 22.735], [5.623, 2.528, 15.448], [7.4, 1.816, 22.36], [0.352, 5.792, 18.536], [7.398, 8.533, 20.976], [2.148, 0.517, 22.729], [3.898, 1.812, 22.361], [1.663, 2.718, 16.618], [2.117, 0.76, 16.148], [0.08, 7.644, 13.527], [0.699, 3.235, 13.631], [8.851, 8.563, 12.947], [5.562, 1.857, 13.062], [4.209, 5.052, 16.685], [9.03, 1.661, 18.083], [0.12, 9.817, 16.912], [2.171, 0.691, 13.181], [7.113, 7.321, 16.52], [7.357, 4.319, 17.186], [2.449, 8.956, 14.955], [7.064, 7.317, 13.75], [2.03, 7.754, 13.443], [0.217, 0.146, 14.563], [4.097, 0.397, 14.686], [9.182, 3.475, 17.386], [8.882, 4.122, 12.509], [6.653, 5.593, 13.136]]}, "structure_after_r2SCAN": {"cell_angstrom": [10.5, 10.5, 28.0], "elements": "O O O O O O Si O O O O Si O Si O O O O O O Si Si O O O Si O O Si Si O O Si O O O Si Si O O O Si O Si O Si O O O O O Si Si Si O O Si Si O Si O Si O Si O O O Si O O O Si O Hf Hf O O Hf O Hf Hf O O Hf O O Hf O O O O O Hf Hf Hf O O O O O O Hf O Hf O O O Hf O Hf O Hf Hf Hf O O Hf O O O O O O Hf O O O O O O O O Hf O O O Hf Hf O O Hf Hf O O Mg Mg O O O O O O O O O Mg Pr Pr Mg Mg Mg", "tags": "01110010100100101010101110010100001011001011010001100111001001001101110112221122112222222111111122212222122211122111112121111222112112212122211111111111111111111", "positions_angstrom": [[5.513, 0.102, 5.519], [9.606, 0.841, 9.924], [10.207, 4.96, 13.528], [6.472, 6.622, 9.793], [1.048, 9.253, 6.282], [4.401, 6.578, 8.407], [4.365, 3.598, 9.642], [0.268, 1.223, 5.478], [5.012, 2.543, 10.667], [9.171, 1.807, 7.464], [7.974, 6.078, 5.35], [2.759, 5.492, 11.191], [6.774, 4.021, 6.328], [9.333, 6.546, 8.091], [9.301, 10.466, 12.457], [2.059, 8.61, 8.596], [7.776, 7.952, 11.493], [5.366, 3.629, 8.41], [9.2, 6.562, 9.691], [2.837, 3.448, 8.969], [5.305, 7.567, 9.28], [8.251, 4.642, 6.128], [4.192, 4.952, 10.601], [5.249, 8.734, 15.036], [7.162, 3.653, 13.626], [6.03, 10.327, 8.533], [4.247, 4.987, 6.365], [6.241, 0.158, 10.068], [10.263, 1.562, 8.616], [2.601, 8.222, 10.073], [8.074, 7.434, 7.537], [4.642, 2.486, 6.111], [9.298, 1.867, 5.844], [9.106, 3.44, 5.406], [9.906, 2.473, 12.105], [2.879, 0.58, 6.018], [5.811, 1.22, 11.266], [0.052, 6.305, 14.354], [4.71, 0.629, 7.992], [7.489, 8.835, 5.423], [2.101, 9.329, 11.211], [4.408, 0.924, 6.402], [3.041, 6.149, 12.635], [2.681, 0.393, 11.541], [7.22, 0.104, 7.479], [5.824, 2.836, 13.8], [5.75, 8.758, 8.296], [9.016, 5.047, 7.518], [2.831, 7.26, 6.462], [2.053, 1.516, 10.562], [2.032, 6.713, 10.39], [1.318, 0.357, 6.398], [1.547, 7.996, 7.189], [1.686, 2.998, 10.025], [1.678, 6.295, 14.765], [1.779, 4.137, 11.257], [7.268, 7.373, 6.103], [4.265, 6.544, 6.785], [4.275, 0.26, 11.555], [5.257, 3.793, 6.797], [1.049, 0.831, 7.935], [6.381, 7.579, 14.75], [5.643, 7.14, 6.143], [7.098, 10.354, 5.868], [7.83, 8.29, 14.473], [4.208, 8.162, 10.335], [0.276, 7.023, 7.471], [9.041, 1.23, 11.441], [0.755, 7.511, 17.507], [0.304, 2.992, 9.227], [8.124, 0.929, 5.206], [7.862, 6.638, 10.66], [9.593, 6.599, 15.614], [0.088, 1.819, 21.984], [0.089, 7.074, 21.982], [5.341, 2.972, 22.405], [1.876, 9.957, 18.639], [5.294, 3.37, 17.007], [8.842, 8.224, 22.407], [8.84, 9.659, 20.878], [-0.01, 0.515, 18.198], [8.88, 9.853, 18.834], [1.834, 8.222, 22.408], [7.088, 7.075, 21.987], [7.088, 0.57, 20.397], [3.588, 0.57, 20.395], [1.839, 4.408, 20.885], [5.339, 8.223, 22.414], [8.839, 5.781, 22.356], [5.247, 4.563, 18.739], [3.378, 2.623, 17.275], [0.06, 2.318, 15.011], [5.304, 8.589, 17.211], [1.912, 8.949, 16.724], [7.218, 0.494, 18.305], [7.143, 9.595, 16.894], [7.092, 3.296, 20.591], [3.589, 5.821, 20.4], [0.092, 5.812, 20.402], [8.67, 7.067, 18.152], [0.09, 3.287, 20.593], [3.588, 7.072, 21.986], [5.336, 0.532, 22.352], [1.838, 9.657, 20.877], [3.925, 10.115, 16.759], [0.089, 8.536, 20.584], [1.841, 5.779, 22.357], [5.34, 4.412, 20.881], [5.462, 7.082, 18.575], [3.534, 0.877, 18.25], [3.41, 7.627, 17.18], [5.338, 9.66, 20.883], [8.842, 4.41, 20.884], [7.092, 5.817, 18.23], [0.12, 4.338, 16.838], [8.804, 4.617, 18.782], [3.442, 5.184, 14.497], [5.31, 9.874, 18.807], [1.837, 2.969, 22.413], [7.751, 5.281, 11.532], [3.589, 3.295, 20.596], [2.342, 3.612, 14.674], [1.924, 5.078, 18.698], [3.701, 5.947, 18.271], [4.675, 3.941, 13.35], [8.838, 0.529, 22.351], [3.59, 8.543, 20.598], [0.088, 0.563, 20.399], [5.592, 1.76, 18.136], [1.006, 2.16, 18.33], [7.088, 5.822, 20.403], [7.489, 1.718, 11.369], [8.764, 8.209, 16.53], [8.839, 2.971, 22.41], [5.337, 5.781, 22.355], [5.399, 2.276, 15.271], [7.089, 1.826, 21.98], [0.048, 5.808, 18.201], [7.088, 8.544, 20.596], [1.837, 0.527, 22.349], [3.588, 1.822, 21.981], [1.434, 2.821, 16.442], [1.75, 0.714, 16.331], [0.011, 7.664, 13.385], [0.773, 3.31, 13.392], [8.851, 8.602, 12.794], [5.709, 1.421, 12.98], [4.142, 5.079, 16.396], [8.751, 1.624, 17.637], [-0.282, 9.658, 16.437], [2.184, 0.81, 13.033], [6.697, 7.092, 16.351], [7.083, 4.285, 16.847], [2.201, 9.108, 14.694], [5.619, 6.406, 13.927], [1.97, 7.764, 13.309], [0.267, 0.216, 14.313], [4.059, 0.212, 14.478], [8.858, 3.484, 17.084], [8.731, 4.014, 12.575], [6.089, 5.142, 12.512]]}, "notes_on_the_results": {"known_limit": "Where our DFT code holds a lanthanide's 4f shell in the core, it uses pslibrary's PAW files with an added f projector. That projector was set by agreement with VASP, so a repeat in VASP isn't wholly independent. "}, "run_times": ["melt and quench of 2 cells with the learned potential PET-MAD, 64 runs (161 atoms): 2,188 to 4,863 s each on 4 vCPUs (AMD EPYC, Intel Xeon).", "r²SCAN relaxation in our DFT code, 128 runs (161 atoms): 121 to 919 s each on 16 vCPUs (AMD EPYC, Intel Xeon).", "HSE06 single point in our DFT code, 4 runs (161 atoms): 596 to 662 s each on 16 vCPUs (AMD EPYC)."]}